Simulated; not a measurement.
{"step": "Ru(EtCp)2* → Ru(EtCp)* + (EtCp)*", "covered_by": "O*, 10 in the cell, or 5.9 a nm²", "abbreviations": {"EtCp": "ethylcyclopentadienyl, C7H9"}, "face": "Ru(10-15)", "about": "Part of a network of reactions for the thermal atomic layer deposition of Ru on itself. The slab was cut from the crystal at rev-vdW-DF2's lattice (a = 2.711, c = 4.276 Å), and is 7.2 Å thick, with its lowest 50% of atoms held. It has narrow (0001) terraces, between steps of both close-packed sorts. In rev-vdW-DF2's tests of this slab with Cl, CO and an adatom, a finer k-mesh than the energies' moved an energy of adsorption by up to 0.01 eV (0.6%), a wider cell (where the site was the same) by 0.01 eV (0.6%), and more held layers by 0.13 eV (7.0%), where the percentages are of those energies' mean size.", "method": "Plane-wave PAW DFT in our DFT code. rev-vdW-DF2 made the structures and vibrations, from starts that learned potentials proposed, and r²SCAN+rVV10, optB88-vdW and RPBE are single points on those structures. optB88-vdW is close kin to rev-vdW-DF2, so their agreement shows little. RPBE has no dispersion, so it binds large fragments too weakly, to the slab and to each other. A star marks what is adsorbed. Energies are electronic, with no zero-point energy unless they say so. PET-MAD ran with D3 dispersion. The slab is Ru100, with its lowest 50 atoms held, in a cell of 1.69 nm² by 25 Å, with a dipole correction. Its k-mesh is 2×2 shifted for structures and 2×2 shifted for energies, which are extrapolated from a Gaussian smearing of 0.2 eV. Each energy had a search for lower electronic states. rev-vdW-DF2's also tested for a magnet, and the other methods have spin only where it found one. In a bond or a structure the slab's atoms are marked (s) and the layer's (l), and z is from the slab's highest atom under the layer alone. Atoms count as bonded within 1.22 times the sum of their covalent radii plus 0.1 Å, and hollows of different stacking aren't told apart. Wavenumbers are with the slab held still, so by the reduced mass the stretch of a bond to one of its atoms is too low, by up to about half where that atom is much the lighter. The layer is held still too, so the stretch of a heavy atom's bond to one of its light atoms can be several times too low. The layer's copies are spectators, and whatever the equation names is added to them. Every structure has that same count, which stay whole on the slab but are arranged anew, and its energy is taken against the layer alone, as its own search arranged it, which needn't be the lowest way. What is added can squeeze the spectators into the rest of a small cell, which can cost more than on a wide face at this coverage. Only a metal atom that is added, bare or in a complex, may bond to spectators, and not if one of its ligands is their like. Any other bond to one counts as another species, and so as another step. Whether such a layer would form, or last at a process's temperature, isn't tested here. Each reactant and product is at its lowest found, in a cell of its own with the whole layer. But Ru(EtCp)2* was sought by landing the free molecule, so a lower form may lie behind a barrier. A path may pass through such a form, and the values still count from the given one.", "the_layer_alone_in_rev-vdW-DF2": {"copies_by_their_bonds": {"O to 3 Ru": 8, "O to 2 Ru": 2}}, "search": "The learned potential PET-MAD began 32 scans, tried tops in 112 further arrangements of the spectators, and refined the lowest. DFT tried 3 of its lowest paths, and a lower one may exist. Moves between sites, of the spectators too, are taken to be faster than the step.", "known_errors": ["Against 15 barriers of small molecules on Ru, Rh, Ir and NiAl, derived from measurements (three are those of functionals that match molecular beams, one of them RPBE), the mean absolute error was 0.41 eV (46% of the mean size) in rev-vdW-DF2, 0.50 (55%) in r²SCAN+rVV10, 0.35 (39%) in optB88-vdW and 0.16 (18%) in RPBE. On average rev-vdW-DF2 put the 7 from the gas 0.56 eV (77%) too low, the 5 splittings on the surface 0.29 eV (31%) too low and the 3 recombinations 0.28 eV (22%) too high. In rev-vdW-DF2, 29 differences between them of over 0.2 eV (0.87 on average) were 58% off, and 86% had the right sign. So rev-vdW-DF2 missed our pass mark (0.2 eV and 25%, with differences under 50% off and 85% right in sign). RPBE met it. Trends between faces are barely tested. No measured case had a halogen, a precursor or a large ligand, or was on Mo or a silicide.", "In all 26 whole reactions that were checked against tabulated enthalpies (of metal halides, carbonyls and RuO₄), all four methods put the way from the gaseous precursor to the film too far uphill, by a mean 1.6 to 1.9 eV a molecule (47% to 57% of the mean size). Their spread doesn't show this error, and how it's shared among the steps is unknown.", "That check is of clean faces. Among spectators only two values were checked, water's binding among O on Ru and CO's barrier to burning among O on Rh (with 0.44 of a layer, against the measured 0.5), and the mean absolute error was 0.18 eV (20% of the mean size) in rev-vdW-DF2, 0.33 (37%) in r²SCAN+rVV10, 0.18 (21%) in optB88-vdW and 0.27 (30%) in RPBE. These are too few for a pass.", "A lower arrangement may exist. A fragment that is no step's reactant has seldom had such a start.", "Of 161 random states and tops on covered faces, a search twice as long from another seed found one lower by over 0.1 eV for 29 (18%), by 1.12 eV at most, and only a higher one for 25. It found one for 1 of the 2 that had none.", "In 14 random cases with no spin in the narrower cells, VASP's r²SCAN+rVV10 gave the saddles' heights over their two ends within 0.008 eV of this program's on average (1.0% of their mean size), and 0.04 eV at worst."], "outcome": "The top is a saddle that was converged on DFT's forces, with a negative curvature along its mode. DFT relaxations from its two sides gave the structures before and after it. Those could stop at 0.05 eV/Å, so either may be a shelf and no true minimum.", "top_above_the_reactants_eV": {"covered": {"rev-vdW-DF2": 0.51, "r²SCAN+rVV10": 0.59, "optB88-vdW": 0.42, "RPBE": 0.32, "range": "0.27 eV, 59% of their mean size (0.17 eV without RPBE)"}, "clean": {"rev-vdW-DF2": 0.05, "r²SCAN+rVV10": 0.08, "optB88-vdW": 0.0, "RPBE": 0.0}}, "top_above_the_free_molecule_eV": {"covered": {"rev-vdW-DF2": -1.58, "r²SCAN+rVV10": -1.8, "optB88-vdW": -1.86, "RPBE": 1.14, "range": "3.00 eV, 188% of their mean size (0.28 eV without RPBE)", "signs": "differ, but only by RPBE's"}, "clean": {"rev-vdW-DF2": -3.02, "r²SCAN+rVV10": -3.56, "optB88-vdW": -2.86, "RPBE": 0.29}}, "rise_of_the_top_from_the_clean_face_eV": {"rev-vdW-DF2": 1.44, "r²SCAN+rVV10": 1.77, "optB88-vdW": 1.0, "RPBE": 0.85, "range": "0.92 eV, 73% of their mean size (0.77 eV without RPBE)", "signs": "agree"}, "entrance": "PET-MAD pressed the molecule through the layer onto the slab and lifted it off in several ways, and DFT relaxed only the highest point of the lowest one or two, with the height of its centre held and springs that keep its bonds from stretching far, which can raise it. A point whose layer then moved by over 0.8 Å is passed over, so the easiest way in may be lower. It lay 3.4 Å from the slab, and at -0.50 eV against the free molecule in rev-vdW-DF2. So no clear barrier over the gas was seen, but the potential may hide one further in.", "rates": {"about": "By transition-state theory, at kT/h over the highest in free energy of the top and the two sides, with no tunnelling, diffusion or count of equivalent paths. Where two fragments meet, a constant is per site, and is to be multiplied by both coverages. The adsorbate's atoms vibrate harmonically on a rigid slab, with imaginary modes and those under 50 cm⁻¹ raised to that, which understates the entropy of what is loosely bound. They leave out the layer's own vibrations and the entropy of its arrangements. The products apart have no energy here, so no rise to them is counted.", "°C": [200, 300, 400], "forward": {"rev-vdW-DF2_zero_point_change_to_the_top_eV": 0.0, "rev-vdW-DF2_prefactor_over_the_top_at_300_°C_per_s": "1.5e+13", "log10_rate_constant_per_s": {"rev-vdW-DF2": [7.7, 8.7, 9.4], "r²SCAN+rVV10": [6.8, 7.9, 8.8], "optB88-vdW": [8.7, 9.5, 10.1], "RPBE": [9.7, 10.3, 10.8], "range": [2.9, 2.4, 2.0], "range_without_RPBE": [1.9, 1.6, 1.3]}}, "from_the_gas": {"about": "Of an ideal gas that is trapped at every collision, and then either leaves or takes this step, on 15 sites a nm². It assumes a free way to where the path begins, which may be a ready hole in the layer, so the real chance may be orders of magnitude lower.", "collisions_per_site_and_s_at_10_Pa": [4800.0, 4300.0, 4000.0], "log10_chance_per_collision_if_the_way_in_is_free": {"rev-vdW-DF2": [0.0, 0.0, 0.0], "r²SCAN+rVV10": [0.0, 0.0, 0.0], "optB88-vdW": [0.0, 0.0, 0.0], "RPBE": [-17.5, -15.3, -13.7], "range": [17.5, 15.3, 13.7], "range_without_RPBE": [0.0, 0.0, 0.0]}}}, "in_rev-vdW-DF2": {"apart": {"Ru(EtCp)2*": "Ru to 3 Ru; C to 1 Ru (×5)"}, "along_the_path": {"before": {"eV_against_the_top_on_the_structures_mesh": -0.49, "parting_Ru1–C26_Å": 2.31, "bonded": "Ru to 3 Ru; C to 1 Ru (×5)"}, "top": {"eV_against_the_top_on_the_structures_mesh": 0.0, "parting_Ru1–C26_Å": 2.97, "bonded": "Ru to 3 Ru; C to 1 Ru (×5)"}, "after": {"eV_against_the_top_on_the_structures_mesh": -0.73, "parting_Ru1–C26_Å": 4.64, "bonded": "Ru to 3 Ru; C to 1 Ru (×4); C to 2 Ru"}}, "at_the_top": {"bonds_to_the_slab_Å": {"Ru1–Ru(s)": [2.33, 2.75, 2.85], "C25–Ru(s)": [2.45], "C26–Ru(s)": [2.24], "C28–Ru(s)": [2.26], "C30–Ru(s)": [2.27], "C32–Ru(s)": [2.2]}, "own_bonds_Å": {"C2–C6": 1.53, "Ru1–C9": 2.23, "C6–C9": 1.5, "Ru1–C10": 2.27, "C9–C10": 1.44, "Ru1–C12": 2.26, "C10–C12": 1.42, "Ru1–C14": 2.18, "C12–C14": 1.44, "Ru1–C16": 2.19, "C9–C16": 1.44, "C14–C16": 1.44, "C18–C22": 1.52, "C22–C25": 1.5, "C25–C26": 1.48, "C26–C28": 1.44, "C28–C30": 1.46, "C25–C32": 1.42, "C30–C32": 1.43}, "bader_charge_e": 0.22, "bader_charges_e": {"Ru1": 0.4, "C2": 0.03, "C6": 0.06, "C9": -0.08, "C10": -0.11, "C12": -0.09, "C14": -0.08, "C16": -0.1, "C18": 0.03, "C22": 0.06, "C25": -0.07, "C26": -0.14, "C28": -0.12, "C30": -0.12, "C32": -0.12}, "work_function_eV": {"the_layer_alone": 5.87, "with_it": 4.63}, "wavenumbers_cm-1": "70i 36 57 65 71 78 92 95 110 124 142 153 161 198 213 232 235 266 281 308 331 354 362 422 438 526 554 562 582 606 650 706 739 756 760 780 788 805 817 823 842 869 881 889 895 948 959 978 987 1000 1018 1021 1028 1031 1042 1044 1054 1141 1187 1205 1211 1230 1237 1250 1283 1294 1324 1338 1344 1352 1363 1366 1376 1391 1396 1428 1437 1439 1441 1447 1455 2738 2885 2943 2946 2958 2969 3010 3014 3017 3021 3064 3076 3076 3107 3123 3132 3144 3154", "to_the_nearest_spectators_Å": ["H31–O(l) 2.25", "H23–O(l) 2.30", "H20–O(l) 2.49"], "structure_Å": "Ru1 0.00 0.00 1.45; C2 3.87 1.41 3.59; H3 4.94 1.17 3.47; H4 3.73 2.44 3.24; H5 3.62 1.36 4.66; C6 3.01 0.43 2.78; H7 3.31 0.48 1.70; H8 3.20 -0.61 3.09; C9 1.55 0.74 2.88; C10 0.58 0.01 3.65; H11 0.79 -0.88 4.23; C12 -0.69 0.64 3.51; H13 -1.63 0.32 3.95; C14 -0.52 1.76 2.63; H15 -1.29 2.46 2.32; C16 0.87 1.84 2.27; H17 1.32 2.60 1.62; C18 2.66 -4.61 3.16; H19 3.59 -4.26 3.63; H20 2.94 -5.10 2.22; H21 2.22 -5.37 3.82; C22 1.71 -3.44 2.93; H23 2.21 -2.66 2.34; H24 1.47 -2.98 3.90; C25 0.41 -3.79 2.28; C26 -0.70 -2.81 2.11; H27 -0.81 -1.99 2.81; C28 -1.84 -3.56 1.63; H29 -2.88 -3.26 1.73; C30 -1.44 -4.97 1.57; H31 -2.15 -5.79 1.48; C32 -0.13 -5.10 2.13; H33 0.33 -6.02 2.48; Ru(s) 0.23 -0.02 -0.87; Ru(s) -2.33 0.12 0.00; Ru(s) -1.09 -2.19 0.00; Ru(s) 0.17 -4.65 0.00; O(l) -3.97 -6.87 0.71; O(l) 3.07 -2.96 0.22; O(l) 4.43 -5.40 0.24"}}, "notes": ["In RPBE the reactant lies above the free molecule at this structure, so barriers and rates from that state mean little there."], "doubts": ["Some of these results are doubtful; see the notes after them."], "notes_on_the_results": {"doubts": ["Ru(EtCp)2* has a ring that lies on the surface, and holds its Ru by only one carbon, so it's well on the way to splitting.", "In rev-vdW-DF2 1 of 5 starts of Ru(EtCp)2* didn't stay as they were. The lowest of those became Ru(EtCp)* + (EtCp)*, 1.00 eV below the given state, which may be short-lived.", "Ru(EtCp)2* on the clean face has a ring that lies on the slab, and holds its Ru by only one carbon, so it's well on the way to splitting."]}, "run_times": ["a search for a fragment's layers with the learned potential PET-MAD (140 atoms): 4,876 s on 16 vCPUs (AMD EPYC).", "anneals by molecular dynamics, and relaxations with a learned potential, and not DFT (110 atoms): 48 s on one shared H100.", "relaxations with a learned potential, and not DFT (110 atoms): 1 s on one shared H100.", "rev-vdW-DF2 relaxation of a slab in our DFT code, 5 runs (110 atoms): 116 to 272 s each on 16 vCPUs (AMD EPYC, Intel Xeon).", "rev-vdW-DF2 single point on a slab in our DFT code, with a search for lower electronic states, 4 runs (110 to 143 atoms): 81 to 1,367 s each on 16 vCPUs (AMD EPYC, Intel Xeon).", "a search for a fragment's poses with the learned potential PET-MAD (133 atoms): 1,521 s on 16 vCPUs (AMD EPYC).", "a search for a step's saddles with the learned potential PET-MAD, 2 runs (133 to 143 atoms): 1,753 to 4,086 s each on 16 vCPUs (AMD EPYC, Intel Xeon).", "a search for a fragment's poses among spectators with the learned potential PET-MAD (143 atoms): 1,187 s on 16 vCPUs (AMD EPYC).", "rev-vdW-DF2 search for a saddle and its ends in our DFT code, with the learned potential PET-MAD choosing the steps (143 atoms): 2,583 s on 16 vCPUs (AMD EPYC).", "r²SCAN+rVV10 single point on a slab in our DFT code, with a search for lower electronic states, 2 runs (110 to 143 atoms): 307 to 335 s each on 16 vCPUs (AMD EPYC).", "optB88-vdW single point on a slab in our DFT code, with a search for lower electronic states, 2 runs (110 to 143 atoms): 96 to 183 s each on 16 vCPUs (AMD EPYC, Intel Xeon).", "RPBE single point on a slab in our DFT code, with a search for lower electronic states, 2 runs (110 to 143 atoms): 61 to 67 s each on 16 vCPUs (AMD EPYC).", "rev-vdW-DF2 force constants of an adsorbate by finite differences in our DFT code, 6 runs (143 atoms): 1,259 to 3,375 s each on 16 vCPUs (AMD EPYC, Intel Xeon)."]}